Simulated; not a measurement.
{"formula": "Ba2YSbO6", "space_group": "Fm-3m", "property": "point defect", "of": {"defect": "Si on Sb's site"}, "method": {"name": "HSE06 supercell at one k-point, with the atoms held where r²SCAN left them after a search in PBEsol, and corrected for its size", "program": "VASP 6.6.1, with our DFT code for the band gap and the permittivities, and pydefect 0.10.1 for the correction", "known_error": "Only two deep acceptors' levels were checked, which were 0.06 and 0.13 eV deeper than measured; it binds localised holes less deeply than our study in r²SCAN, by up to 2 eV in the widest gaps."}, "notes": ["VASP then ran HSE06 on six of the defect's structures and on the perfect cell, with the atoms held. Those are the states that were stable in r²SCAN or might become so, and the hybrid hasn't tested any other charge. The valence-band top is the perfect cell's highest level, moved by r²SCAN's step from its k-point to the true top, and the gap of 5.7 eV is HSE06's by our DFT code. These values leave out spin–orbit coupling, which hardly changes the ground state's gap.", "The remaining notes are on the crystal's structure and ground state.", "The gap in r²SCAN is typically 20 to 30% too narrow, by our tests."], "caution": "Some of these results are doubtful; see the notes after them.", "structure": {"cell": {"a": 8.434}, "sites": [["Ba", "8c", 0.25, 0.25, 0.25], ["Y", "4a", 0, 0, 0], ["Sb", "4b", 0.5, 0.5, 0.5], ["O", "24e", 0.2639, 0, 0]], "relaxed_in": "r²SCAN", "starting_structure": "a calculated one from the Materials Project"}, "values": {"host_band_gap_eV": 5.72, "stable_charges": null, "transition_levels": [{"charges": "+1/0", "above_valence_band_eV": null, "below_conduction_band_eV": null}, {"charges": "0/-1", "above_valence_band_eV": 1.15, "below_conduction_band_eV": 4.58}]}, "ground_state": {"method": "r²SCAN", "program": "our DFT code", "energy_above_hull_meV_per_atom": 0, "magnetic_order": "none"}, "notes_on_the_results": {"notes": ["Charges from +3 to −1 were calculated, in a supercell of 60 atoms whose images lie 10.3 Å apart. There, at one mean-value k-point, away from Γ, VASP relaxed 15 defect structures with PBEsol, and then, with r²SCAN, the best at each charge that the defect held. A relaxation stops, often at its first step in the second functional, once it is predicted to gain under 4 meV more in the first or 8 meV in the second, and that gain is counted. One that runs out of steps may have up to 50 meV left. The size correction (after Kumagai and Oba) uses a static permittivity of 22.", "The study in r²SCAN has these doubts. At a charge of +2 the last hole lies on the host, is repelled by the defect, and is bound by less than the valence-band top moves from r²SCAN to HSE06, so that charge isn't counted. At a charge of +1, but for the move of the valence-band top to HSE06's, holes are bound hardly more deeply than in the perfect crystal, if at all, and may lie on the host. So that charge isn't counted. By this method a hole also traps itself in the perfect crystal, by 0.37 eV, so no more than the rest of its depth binds it to the defect. Whether a charge more positive than 0 is stable isn't known, since that turns on an energy that this method can't give. The hybrid ran only on its structures, so a level beside a charge of +1 isn't settled here either.", "A charge of +3 isn't counted, since its last carriers are probably the band's own, which only so small a cell holds near the defect.", "A charge of +2 isn't counted, since in r²SCAN the last carrier at +2 lies on the host, and is repelled by the defect.", "As the Fermi level rises through the gap, the defect's charge seems to go from +3 to +2, then +1, then 0, then −1. (+3/+2) isn't settled, and came out 0.02 eV above the valence-band top and 5.71 eV below the conduction-band bottom. (+2/+1) isn't settled, and came out 0.40 eV above the valence-band top and 5.32 eV below the conduction-band bottom. (+1/0) isn't settled, and came out 0.59 eV above the valence-band top and 5.13 eV below the conduction-band bottom. (0/−1) lies 1.15 eV above the valence-band top and 4.58 eV below the conduction-band bottom.", "Counting from the valence-band top, the study from r²SCAN's energies, in the same gap, has (+2/+1) at 0.59 eV; (+1/0) unsettled at 1.00 eV; (0/−1) at 1.42 eV. That study's energy at a charge of 0 isn't plain r²SCAN's, whose self-interaction tends to spread a carrier. The trapped hole's energy is taken from its orbital, as calculated in the same structure without that carrier. Not all of that study's levels are settled.", "At a charge of −1, it has 6 O at 1.87 Å, where Sb had 6 O at 1.99 Å. At a charge of 0, with one unpaired electron and 88% of the atoms' spin on two O, it has 6 O at 1.80 to 1.89 Å, where Sb had 6 O at 1.99 Å. At a charge of +1, with two unpaired electrons and 90% of the atoms' spin on six O, it has 6 O at 1.82 Å, where Sb had 6 O at 1.99 Å. At a charge of +2, with one unpaired electron and 92% of the atoms' spin on six O, it has 6 O at 1.79 Å, where Sb had 6 O at 1.99 Å. At a charge of +3, it has 6 O at 1.70 to 1.95 Å, where Sb had 6 O at 1.99 Å, and lies 0.3 Å off the site, and 2 O atoms have moved 0.6 to 0.7 Å off their sites.", "At a charge of +2, HSE06 leaves a force of 0.9 eV/Å, net of any in the perfect cell, on an atom, so that state might gain up to some tenths of an eV by relaxing. With self-interaction taken out, the study in r²SCAN traps a hole 1.42 eV from the valence-band top, at a charge of 0. Methods can differ by half an eV or more on such a carrier, even on one structure.", "That near the valence-band top, and at so high a charge, (+3/+2) may not lie in the gap at all, given the error of the correction for the cell's size.", "Each charge's spin was chosen in PBEsol, at a k-point that splits degenerate levels, so a higher one may be the true one. This Si has no valence electron left to give once the defect's charge is −1, so at +3 the further holes are on the host's atoms, some of which may have formed a new bond. Only the nearest neighbours are listed, so longer bonds may be left out.", "HSE06 often makes so wide a gap too narrow, by a few tenths of an eV or, in the widest, by over 2 eV, so levels may lie further from one edge or both than is given, and one just inside the true gap may be missed."]}, "run_times": {"this_property": ["Our DFT code, HSE06 single point with band energies (10 atoms, 4×4×4 k-mesh, bands at 1 k-point): 16 s on 16 vCPUs (AMD EPYC).", "Our DFT code, r²SCAN single point with band energies (10 atoms, 5×5×5 k-mesh, bands at 4 k-points): 8 s on 4 vCPUs (Intel Xeon).", "Our DFT code, r²SCAN DFPT Γ-point phonons, permittivity and Born charges with their ground state (10 atoms, 4×4×4 k-mesh, further k-points of its own for the field's response): 40 s on 4 vCPUs (AMD EPYC).", "pydefect, finite-size charge corrections, 28 runs: 2 to 3 s each on 4 vCPUs, summing to 60 s.", "Its runs, timed or not, include those on the perfect crystal, and the semilocal search for the defect's structures."]}}